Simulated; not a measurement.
{"formula": "CuHg2InS4", "space_group": "Pmn2_1", "property": "point defect", "of": {"defect": "interstitial H"}, "method": {"name": "r²SCAN supercell at one k-point, searched from several starting structures in PBEsol, corrected for its size, and set against HSE06's band edges", "program": "VASP 6.6.1, with our DFT code for the band edges and the permittivity, and pydefect 0.10.1 for the correction", "known_error": "Hydrogen's levels were 0.07 eV from measured ones on average in eight semiconductors; formation energies were 0.5 eV off for Schottky and Frenkel pairs, nearly all in halides, and a like calculation of neutral oxygen vacancies was 0.8 eV off; those tests had no host whose gap r²SCAN closes."}, "notes": ["Charges from +1 to −1 were calculated, in a supercell of 48 atoms whose images lie 9.7 Å apart. There, at one mean-value k-point, away from Γ, VASP relaxed twelve defect structures with PBEsol, and then, with r²SCAN, the best at each charge that the defect held. A relaxation stops, often at its first step in the second functional, once it is predicted to gain under 4 meV more in the first or 8 meV in the second, and that gain is counted. One that runs out of steps may have up to 50 meV left. The size correction (after Kumagai and Oba) uses a static permittivity of 15.2 to 17.7 by axis, from our DFT code's perturbation theory with r²SCAN. That functional gives this crystal next to no gap, so the permittivity is a rough one, from a coarse k-mesh that avoids the points of high symmetry.", "H₂ is taken as no richer than at 1000 K and 1 bar, and all else is at 0 K. Steam and hydrogen's other gaseous compounds are counted only as solids at 0 K, so in a crystal that hydrogen reduces easily the true formation energy is higher.", "The remaining notes are on the crystal's structure and ground state.", "r²SCAN puts Cu's and Ag's filled d levels too high, so such a compound's gap is typically 0.6 to 1.1 eV too narrow, and can close."], "caution": "Some of these results are doubtful; see the notes after them.", "structure": {"cell": {"a": 8.022, "b": 7.059, "c": 6.648}, "sites": [["Cu", "2a", 0, 0.1621, 0], ["Hg", "4b", 0.2488, 0.3318, 0.4942], ["In", "2a", 0, 0.8377, 0.4979], ["S", "2a", 0, 0.1577, 0.6538], ["S", "2a", 0, 0.8601, 0.1239], ["S", "4b", 0.2359, 0.3202, 0.1069]], "relaxed_in": "r²SCAN", "starting_structure": "a calculated one from the Alexandria database"}, "values": {"host_band_gap_eV": 0.72, "stable_charges": [1, 0], "transition_levels": [{"charges": "+1/0", "above_valence_band_eV": 0.72, "below_conduction_band_eV": 0.0, "kind": "shallow donor"}], "formation_energy_with_fermi_level_at_valence_band_top_eV": {"+1": 0.48, "0": 1.19}, "formation_energy_with_fermi_level_in_mid_gap_eV": 0.84, "growth_for_these_energies": {"favours_the_defect": "most", "chemical_potentials_from_elements_at_0_K_eV": {"H": -0.71}, "in_equilibrium_with": ["H₂ gas at 1000 K and 1 bar"]}}, "ground_state": {"method": "r²SCAN", "program": "our DFT code", "energy_above_hull_meV_per_atom": 15, "magnetic_order": "none"}, "notes_on_the_results": {"notes": ["Aligned by the mean electrostatic potential, HSE06's valence-band top lies 0.53 eV below r²SCAN's, and its conduction-band bottom 0.18 eV above r²SCAN's, whose gap is 0.01 eV with the supercell's settings. Since its bands meet or nearly do, r²SCAN's edges needn't be the same states as HSE06's, so whatever rests on them is rough. Spin–orbit coupling is left out, and may narrow that gap by up to a few tenths of an eV. Unless it is said below, a deep level stays put while those edges move, so its depth changes by that edge's shift.", "The level (+1/0) is shallow: no deeper state of its electron was found by a search that began in PBEsol, and a hydrogen-like model with a calculated band mass of 0.071 free-electron masses binds it by under 0.01 eV.", "At a charge of +1, it has 1 S at 1.38 Å.", "With the Fermi level at the valence-band top, the formation energy is 3.22 eV at a charge of −1. By these runs that charge is never stable, and in a larger cell the defect may not keep it.", "Only its likeliest places were calculated, so a lower one may have been missed. With so narrow a gap in r²SCAN the bands are far from parabolic, so the band mass is rough, and so is a shallow level's depth. Only the nearest neighbours are listed, so longer bonds may be left out."]}, "run_times": {"this_property": ["Our DFT code, r²SCAN single point (16 atoms, 36 k-points): 11 s on 4 vCPUs (AMD EPYC 9R45).", "Our DFT code, HSE06 single point, 2 runs (16 atoms, 54 k-points): 1.8 to 2.6 min each on 16 vCPUs (AMD EPYC).", "Our DFT code, HSE06 single point with band energies (16 atoms, 54 k-points, bands at 4 k-points): 7.6 min on 16 vCPUs (AMD EPYC).", "Our DFT code, r²SCAN single point with band energies (16 atoms, 54 k-points, bands at 4 k-points): 28 s on 4 vCPUs (Intel Xeon 6975P-C).", "Our DFT code, r²SCAN DFPT permittivity and Born charges with their ground state (16 atoms, 36 k-points): 22 min on 4 vCPUs (AMD EPYC 9R45).", "Our DFT code, r²SCAN DFPT Γ-point phonons with their ground state (16 atoms, 36 k-points): 38 min on 16 vCPUs (AMD EPYC).", "pydefect, finite-size charge corrections, 12 runs: 1 to 3 s each on 4 vCPUs (AMD EPYC), summing to 23 s.", "Its runs, timed or not, include those on the perfect crystal, and any on an element, but not those behind its hull of competing phases."]}}